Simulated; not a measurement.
{"formula": "OsB2", "space_group": "Pmmn", "property": "surface energy and work function", "of": {"face": "(0 1 0)", "terminations": ["B, with B at 0.52 Å beneath it as cut", "Os, with B at 0.91 Å beneath it as cut"]}, "method": {"name": "r²SCAN on a slab", "program": "our DFT code", "known_error": "In our r²SCAN tests, work functions were 0.2 eV too low on average and up to 0.7 (37 faces of 16 crystals), and five elements' mean surface energies within 21% of measurement; compounds' are untested."}, "notes": ["The surface stress is rough: in our test on one face of a metal, it went from 0.8 to 1.9 N/m with the mesh and the thickness.", "The cut breaks 34.1 Os–B (2.17 to 2.30 Å), 17.1 Os–Os (3.03 Å) and 8.5 B–B (1.82 Å) bonds per nm², for the two new faces together.", "The slab's two sides differ, so its energy and stress are their means, and any pair of numbers is in the order of the terminations.", "The slab is bare and stoichiometric. A learned potential (PET-OMat) chose its cut and starting positions, from which r²SCAN relaxed it, with its middle held. A reconstruction may have been missed, and no other thickness was tried.", "The values leave out spin–orbit coupling."], "caution": "The crystal's structure or ground state is in some doubt; see the notes after the results.", "values": {"mean_surface_energy_J_per_m2": 3.55, "work_function_eV": [4.62, 4.92], "mean_tensile_surface_stress_averaged_over_directions_N_per_m": 2.3, "outer_atoms_move_out_from_slab_middle_A": [{"B": -0.31}, {"Os": -0.22}]}, "structure": {"origin_choice": 2, "cell": {"a": 2.876, "b": 4.683, "c": 4.075}, "sites": [["Os", "2a", 0.25, 0.25, 0.1561], ["B", "4e", 0.25, 0.0557, 0.6388]], "relaxed_in": "r²SCAN", "starting_structure": "a measured one from the Crystallography Open Database", "slab": {"atoms": 18, "thickness_A": 14.0, "surface_cell": {"a": 2.88, "b": 4.08, "gamma": 90.0}}}, "ground_state": {"method": "r²SCAN", "program": "our DFT code", "energy_above_hull_meV_per_atom": 0, "magnetic_order": "none"}, "notes_on_the_results": {"notes": ["Another cut of this face gives 3.77 J/m².", "The remaining notes are on the crystal's structure and ground state.", "Only estimates put some other structures of this formula higher, so one may still be lower. They rest partly on a stored DFT result in VASP's r²SCAN, shifted by a fit to the scale of our DFT code's r²SCAN, and partly on a structure that a learned potential relaxed, and DFT didn't."]}, "run_times": {"this_property": ["The learned potential PET-OMat, first guess at the structure, which DFT may not use (6 atoms): 10 s on 4 vCPUs (AMD EPYC).", "The learned potential PET-OMat, screening and relaxations of candidate slabs, 3 runs (at most 112 atoms): from 33 s (1 face) to 3.8 min (12 faces) on 16 vCPUs (AMD EPYC), summing to 5.0 min.", "Our DFT code, r²SCAN relaxation in a fixed cell, 4 runs (cell with vacuum): from 12 s (24 atoms, 104 k-points, 5 steps) to 39 s (36 atoms, 64 k-points, 6 steps) on 16 vCPUs (AMD EPYC), summing to 90 s.", "Our DFT code, r²SCAN single point, 7 runs: from 8 s (6 atoms, 3,724 k-points) to 39 s (36 atoms, 121 k-points, cell with vacuum) on 16 vCPUs (AMD EPYC), summing to 2.3 min.", "Our DFT code, r²SCAN single point (6 atoms, 3,648 k-points): 21 s on 4 vCPUs (AMD EPYC).", "Together these used 2.4 vCPU-hours.", "These runs were for 4 cuts of its faces together."]}}